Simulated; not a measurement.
{"formula": "MgHfIr4Zn2", "space_group": "P4/mmm", "property": "optical response and colour of a metal", "method": {"name": "r²SCAN", "program": "dft", "known_error": "In our tests on 21 metals, its reflectance near 633 nm missed the measured one by 4 percentage points in the median, but by 19 to 28 in copper, TiN and AuAl₂, and in an earlier test by 38 in VN."}, "notes": ["The spectrum is that of independent particles, without local fields or spin–orbit coupling. The free electrons' damping isn't calculated, but taken as 0.1 eV. The transitions between bands are smeared by 0.1 eV, and their lifetimes, which would smooth peaks and dips, are left out.", "A reflectance is a flat surface's at normal incidence, and the colour is that of its mirror reflection in daylight. They and ε are means over polarisations. The film is free-standing and has that mean ε, and the sunlight is AM1.5G. The sphere is far smaller than the wavelength, and a value for a range is a mean over photon energy. The dip is the lowest clear local minimum from 390 to 750 nm, and its place is only rough.", "The lowest plasmon is taken as the first energy at which ε₁ rises through zero with an ε₂ under 2, or under 5 if that zero is sharp. The strongest peak of energy loss can lie far higher. Over 8 eV ε₁ often grazes zero, so the plasmon can be many eV wide, and another zero could have counted. Its energy hasn't been tested against measurement."], "structure": {"cell": {"a": 4.368, "c": 6.175}, "sites": [["Mg", "1a", 0, 0, 0], ["Hf", "1d", 0.5, 0.5, 0.5], ["Ir", "4i", 0, 0.5, 0.2429], ["Zn", "1b", 0, 0, 0.5], ["Zn", "1c", 0.5, 0.5, 0]], "relaxed_in": "r²SCAN", "starting_structure": "a calculated one from the Open Quantum Materials Database"}, "values": {"unscreened_plasma_energy_of_free_electrons_eV": 5.75, "polarisation_of_plasmon_and_onset": "none, as they are those of the mean ε", "lowest_plasmon_eV": 19.0, "interband_onset_eV": null, "reflectance_percent": {"450 nm": 48, "550 nm": 55, "633 nm": 48, "650 nm": 47}, "permittivity_at_633_nm": {"ε1": 6.0, "ε2": 18}, "dip_in_reflectance": {"wavelength_nm": 650, "reflectance_percent": 47}, "interband_ε2": {"0.5 eV": 34, "0.75 eV": 25, "1 eV": 15, "1.25 eV": 15, "1.5 eV": 16, "2 eV": 18, "3 eV": 13, "5 eV": 10}, "colour_CIELAB": {"L*": 78, "a*": -9, "b*": 4, "C*": 10}, "sunlight_absorbed_by_an_opaque_piece_percent": 43, "daylight_through_a_10_nm_film_percent": 20, "width_of_hyperbolic_range_eV": 0.0, "absorption_of_a_small_sphere_in_water_um2_per_um3": {"400 to 700 nm": 14, "700 to 1350 nm": 7.3}, "mean_interband_ε2_from_800_to_2500_nm": 20}, "ground_state": {"method": "r²SCAN", "program": "dft", "energy_above_hull_meV_per_atom": 54, "magnetic_order": "none"}, "notes_on_the_results": {"notes": ["The free electrons' plasma energy is 5.75 eV (5.7 across c and 5.8 along c). The mean ε₁ first rises through zero at 1.42 eV, but with an ε₂ of 17 that is too damped to count as a plasmon. The lowest zero that is sharp, or has little loss, is the plasmon at 19.00 eV.", "Up to 8 eV, the mean ε₂ of the transitions between bands has a local peak of 24 at 2.3 eV. It is already over 1 at 0.3 eV, the lowest energy that is looked at, so no onset is given. A clear window, in which it stays under 1 just above the plasmon, is looked for only where the plasmon lies under 5 eV.", "At 633 nm, depending on the polarisation, it reflects 50% across c and 42% along c, a contrast of 8 points.", "The absorption of a small sphere of it in water has no strong, clear peak between 0.5 and 5 eV, but rises to 46 μm² per μm³ by 5 eV. The sphere's plasmon needs ε₁ near −3.5 and a small ε₂.", "From 4.13 eV to 4.49 eV, ε₁ is negative for one polarisation and positive for another, and that is the widest of several such stretches. But to count as hyperbolic it has to be larger in size than ε₂ in both, and no such range is 0.05 eV wide. Within that stretch it comes nearest at 4.37 eV, where ε is 0.67 + 12i across c and −0.58 + 11i along c."]}, "run_times": {"this_property": ["r²SCAN single point with independent-particle optics (8 atoms, 490 k-points, 245-point k-mesh for the optics, 127 bands, k·p interpolation between the k-points): 31 s on 4 vCPUs (AMD EPYC)."]}}